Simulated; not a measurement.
{"formula": "Ti2IrZn2", "space_group": "Cmmm", "property": "Mössbauer parameters", "of": {"nucleus": "193Ir"}, "method": {"name": "r²SCAN", "program": "dft", "known_error": "These runs use the DFT code's usual PAW data, as the ground state did."}, "notes": ["The hyperfine field rests on the calculated magnetic order, leaves out its orbital and dipolar parts, which can be as large, and isn't given as a value. It has hardly been tested at this nucleus, and may be several times off.", "Spin–orbit coupling is left out, which can move the gradients at and beside Ir. In our tests it moved some heavy elements' by next to nothing, and Bi's in Bi₂Se₃ by over half.", "The gradients are those of the magnetic state, whose order, uneven filling of the orbitals or slight distortion can give a site a gradient or an asymmetry that the structure's symmetry forbids.", "The remaining notes are on the crystal's structure and ground state.", "r²SCAN can give a metal moments that are too large, or that the real one lacks, and can choose the wrong order."], "structure": {"cell": {"a": 4.026, "b": 12.959, "c": 2.853}, "sites": [["Ti", "4i", 0, 0.1003, 0], ["Ir", "2c", 0.5, 0, 0.5], ["Zn", "4j", 0, 0.3, 0.5]], "relaxed_in": "r²SCAN", "starting_structure": "a calculated one from the Alexandria database"}, "values": {"sites": {"Ir": {"isomer_shift_mm_per_s": 0.94, "quadrupole_splitting_mm_per_s": -0.5, "Vzz_1e21_V_per_m2": -3.13, "asymmetry": 0.42, "Vzz_axis": "along c (towards a neighbouring Ir)", "contact_hyperfine_field_T": null}}}, "ground_state": {"method": "r²SCAN", "program": "dft", "energy_above_hull_meV_per_atom": 80, "magnetic_order": "antiferromagnetic"}, "notes_on_the_results": {"notes": ["The parameters are for atoms at rest. Velocities are for the γ ray of 73 keV. The splitting has the sign of eQVzz, for the ground level's tabulated quadrupole moment Q of +751 mb (Stone, IAEA, INDC(NDS)-0833, 2021).", "At Ir the calculation gives a contact hyperfine field of size 31.0 T.", "By Löwdin's projections in the DFT code, Ir's d orbitals hold 8.08 electrons, and dxy + dx²−y² − (dxz + dyz)/2 − dz² is +0.05, with z along the axis of Vzz. These counts move charge from anions to cations, so they compare only between sites with like neighbours, and to about 0.03 electron. A positive imbalance makes Vzz more positive, but uneven p orbitals, which aren't counted, often outweigh it.", "The isomer shift is against Ir metal, from the density at the nucleus by a straight line that is fitted to the measured shifts of 7 sites. So few sites make the known error itself unsure, and five of them are complex ions, which we calculated in salts of our own choice."]}, "run_times": {"this_property": ["r²SCAN single point with electric field gradients (10 atoms, 2,720 k-points, spin-polarised): 77 s on 16 vCPUs (Intel Xeon).", "r²SCAN single point with electric field gradients on a coarser k-mesh as a check (10 atoms, 1,248 k-points, spin-polarised): 28 s on 16 vCPUs (Intel Xeon).", "r²SCAN single point (10 atoms, 576 k-points, spin-polarised): 31 s on 16 vCPUs (AMD EPYC).", "Together these used 36 vCPU-minutes."]}}